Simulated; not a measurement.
{"film": "amorphous Ga–Zn oxide (Ga:Zn = 1:2)", "defect": "one Cl in place of an O", "series": "Cl atoms in place of O in amorphous Ga–Zn oxide (Ga:Zn = 1:2), from site to site", "method": "Plane-wave PAW DFT in our DFT code, at the one k-point (¼, ¼, ¼) and at the film's own fixed lattice. r²SCAN found the structures, with the middle of a smooth cutoff at 330 eV in the searches and then at 540 eV. HSE06, DD-PBE0 and HISS are single points at those structures, at 510 eV. DD-PBE0 has 1/ε∞ = 0.302 of exact exchange, by the film's calculated ε∞, and HISS is a double range-separated hybrid. An even number of electrons was relaxed without spin, and then tested for a lower magnetic state in r²SCAN, but not in the hybrids. \"HSE06, relaxed\" is no single point, but has each structure converged again in HSE06. At each charge DFT relaxed starting structures about the site. Where a first round of those gave a form of the wanted sort, with an even number of electrons, a learned potential proposed more. The lowest form of that sort was taken, which needn't be the lowest in the cell. Where hops were searched, it then settled, step by step, into any lower minimum that it reaches with its charge kept, either over less than 0.2 eV or, if that minimum is no hop away, by a way no higher than its lowest hop. The film wasn't annealed about it. At +1 it's the ion Cl⁻ at the chosen O's site, or within 2.5 Å of it. At −1, r²SCAN searched for a form that traps two further electrons on metals, of which one lies within 4.2 Å of that site or of the ion. Where there is none, or the level (+1/−1) lies over the conduction edge, it's a shallow donor as far as this search shows, and any such trap is at most metastable. Its starts had the ion at or beside its site, so that form and level are for an ion that has had no time to diffuse away. Parting into a neutral vacancy and a distant ion is often lower, and is estimated apart, where both were calculated. That adds the vacancy's formation energy to that of the added ion that is its cell's lowest in r²SCAN, with no interaction or barrier. Charge 0 wasn't searched, since all three traps of one electron that we tested gave it to the band in a larger cell. A formation energy has the Fermi level at the same method's conduction edge, counts Cl from ½Cl₂ and O from ½O₂ at rest, and has Kumagai and Oba's correction for a charge's images. A level (q/q′) is the Fermi level at which those charges' lowest forms tie. Unless they say otherwise, levels are counted from the same method's conduction edge in the perfect cell, with its atoms at rest, so a positive one is in the band. The valence edge is that cell's highest filled level, and a level under it means that the holes would rather be in the band. Two charges' forms may lie at different places, and what is calculated from both then includes the energy of that move. The edges are from a 2×2×2 mesh through Γ. Electrons that spread over more than a quarter of the atoms are the band's, and give no value. Atoms' charges and spins, lengths and harmonic wavenumbers are r²SCAN's, the last with all but the defect's own atoms held. A free energy adds the ideal gases, those atoms' modes and an O₂'s spin states, less the chosen O's three modes for each O of the film that those atoms include or replace, and no other change in the film's vibrations or edges. To see whether the glass itself had relaxed, each of r²SCAN's forms was undone and relaxed, which can miss a gain. A form one hop away wasn't, and may include one. It's the end of a hop that was recorded, and others may end lower. In, Ga and Zn count as bonded to O, F or N within 2.65, 2.35 and 2.5 Å, and to Cl within 0.35 more. Two anions are bonded within 2.1 Å, or 2.3 with Cl. A metal's count of O leaves out an added O₂. Its bond to O is broken or made if it passes that length by 0.15 Å on both sides. Coordinates are in Å from the middle of the defect's anions, or from the O that has most of a lone hole, as are a form's distances to the chosen site and to other forms. The film's change leaves out any atom that is added or taken out, with its bonds.", "film's_making": "The film is modelled by 7 cubic, periodic and stoichiometric cells of 156 atoms, with no surface and no hydrogen of their own. A learned potential cooled each from a melt, at 30 K/ps from 1,900 to 700 K, at no pressure. Most compositions were cooled more slowly, but those like this one then tend to crystallise. 1 more of this film's cells was dropped for beginning to crystallise. r²SCAN relaxed the cells to zero pressure, though a cube keeps a shear stress of about 1 GPa, and aged them: it put a vacancy (neutral, and +2) or a proton at each O, or a hydride beside each metal atom, relaxed, undid that and relaxed again, and kept any form that was over 0.04 eV lower with no O–O or metal–metal bond. A wider search can still find lower ones. A sputtered or ALD film isn't made so, and its structure may differ.", "known_errors": "At 30 sites of ten such defects in three compositions, r²SCAN's search was repeated with up to twice the starts and other random shakes. Of their 55 forms, 51 kept their energy within 0.05 eV. The other four differed by 0.3 to 0.5 eV (20 to 35% of r²SCAN's mean gap), two each way, so a search can miss a lower form. The two that fell were among the five traps beside F or Cl, so the level (+1/−1) may well be too high, there by 0.15 eV. In cells four times as large, relaxed again in r²SCAN at the lower cutoff and with no new search, 55 formation energies moved by 0.13 eV, and 39 levels by 0.12 (root mean squares; both about 9% of that gap). Those of charged added O, of two holes and of two trapped electrons moved by up to 0.5. At the same structures, 16 r²SCAN levels differed in VASP by 0.04 eV, and 47 formation energies by 0.08 (root mean squares; 3 and 6% of that gap). At 15 sites this defect's formation energy at +1 was higher there, by 0.13 eV (9%) on average, for a reason that we haven't traced. From each method's conduction edge, 27 two-electron levels of added O, and of N, F or Cl in an O's place, lay on average 0.60 eV higher in r²SCAN than in the RPA with G₀W₀'s edge, and 0.42 higher in HSE06 (20 and 14% of G₀W₀'s gap). DD-PBE0's and HISS's differed from the RPA's by 2 and 4% of it (root mean squares).", "lab_check": "No energy or level of this defect in an amorphous film was compared with a measurement, so those and their trends with composition are unchecked. In crystals, the enthalpies of making ZnCl₂, GaCl₃ and InCl₃ from their metals' oxides and Cl₂, with O₂ given off, were compared with measured ones, at 298 K and with r²SCAN's harmonic modes. HSE06's were 0.06 eV off for each Cl (a root mean square; 25% of these small enthalpies), within our bar of 0.2 eV, r²SCAN's 28%, DD-PBE0's 24% and HISS's 9%. HSE06's changes between metals were off by 12% of the measured changes, within our bar of 50%. None has dispersion, which would lower these open crystals, so errors may cancel there. HSE06's gap of amorphous InGaZnO₄ is 21% under measured ones, and DD-PBE0's and HISS's are 8 to 9% over.", "cell": {"atoms": "Ga24 Zn48 O84", "side_Å": 12.67, "film's_density_g/cm³": 5.14}, "site": "cell 5, site 116 (Ga2Zn), an O that was chosen at random, apart from its cell's others", "that_O_in_the_perfect_film": {"its_metals_(and_how_many_O_each_has)": "Ga at 1.86 Å (4 O), Ga at 1.88 Å (5 O), Zn at 1.96 Å (4 O)", "Bader_charge_e": -1.31, "electron's_potential_energy_over_the_mean_at_O_eV": -0.17, "atoms_within_3.5_Å_of_it_xyz": "O 0.00 0.00 0.00; Ga -0.29 0.39 -1.79; Ga -0.68 -0.03 1.75; Zn 1.83 -0.17 0.69; O 1.02 -0.36 2.53; O 0.67 -1.07 -2.54; O 0.52 2.84 -0.42; O -2.11 0.11 -2.04; O -0.15 1.95 2.33; O -1.56 -1.79 2.15; Ga 1.15 2.75 1.31; O -2.35 0.64 2.18; Zn -0.75 -3.09 0.96; O 2.32 1.34 -1.97; O 3.17 -0.94 -0.42; O 2.63 1.59 1.42; O -1.51 -2.91 -0.91; Zn -2.81 -1.54 -1.24"}, "cell's_gap_eV": {"r²SCAN": 1.56, "HSE06": 2.77, "DD-PBE0": 3.98, "HISS": 3.66, "HSE06, relaxed": 2.79}, "calculated_static_permittivity_in_the_correction": 10.6, "charges": [{"charge": "+1", "starting_structures": "26", "it_is": "a chloride ion", "its_anions": [{"atom": "Cl", "its_metals_(and_how_many_O_each_has)": "Ga at 2.28 Å (4 O), Ga at 2.44 Å (4 O), Zn at 2.71 Å (4 O)", "Bader_charge_e": -0.66}], "from_the_chosen_site_Å": 0.62, "film's_change": {"furthest_move": "Zn by 1.13 Å", "move_over_0.5_Å": "6 Zn, 3 O and 1 Ga", "bonds_broken": "1 Ga–O and 4 Zn–O", "bonds_made": "1 Ga–O and 6 Zn–O"}, "atoms_within_3.5_Å_xyz": "Cl 0.00 0.00 0.00; Ga -0.80 0.38 2.10; Ga -0.33 1.49 -1.91; Zn 2.30 0.21 1.41; O 0.58 -0.02 -2.76; Zn -0.91 -2.59 0.99; O 0.90 0.16 2.82; Zn 1.96 -1.18 -1.92; O -2.15 1.01 -1.84; Zn -2.71 -0.77 -1.19; O 3.02 -0.40 -0.40; O -0.02 3.02 -0.60; O -1.73 -2.38 -0.91; O -1.67 -1.36 2.29; O 0.93 -2.63 1.72; O -0.36 2.38 2.29; Ga 0.80 3.15 1.11", "its_own_atoms'_wavenumbers_cm⁻¹": [311, 200, 164], "formation_energy_eV": {"r²SCAN": 1.98, "HSE06": 2.4, "DD-PBE0": 2.9, "HISS": 2.93, "HSE06, relaxed": 2.41}, "of_which_the_images'_correction_in_r²SCAN_eV": 0.08, "to_add_for_a_free_energy_eV": {"against": "1 bar of Cl₂ and 0.2 bar of O₂"}}, {"charge": "−1", "starting_structures": "49, of which 31 shared their charge with a band, or had no bond to hold it", "it_is": "a chloride ion, with two electrons trapped near it", "its_anions": [{"atom": "Cl", "its_metals_(and_how_many_O_each_has)": "Zn at 2.39 Å (3 O), Ga at 2.43 Å (4 O)", "Bader_charge_e": -0.68}], "trapped_electrons": {"of_the_highest_filled_level": "Ga with 2 O has 42% (and gains 1.11 e)"}, "from_the_chosen_site_Å": 0.55, "film's_change": {"furthest_move": "Ga by 2.02 Å", "move_over_0.5_Å": "3 Ga, 10 Zn and 9 O", "bonds_broken": "4 Ga–O and 7 Zn–O", "bonds_made": "1 Ga–O and 10 Zn–O"}, "atoms_within_3.5_Å_xyz": "Cl 0.00 0.00 0.00; Zn 2.22 0.22 0.84; Ga -0.12 1.36 -2.01; O -1.91 0.85 -2.04; Ga -2.08 1.73 1.15; Zn -0.62 -2.85 0.59; Zn -2.45 -0.95 -1.41; O 0.86 -0.12 -2.86; O 1.51 0.19 2.62; O 0.14 2.94 -0.79; Zn 0.53 -1.44 2.73; O -1.50 -2.58 -1.18; O 1.17 -2.71 1.33; Ga 0.86 3.02 0.97; Zn 2.21 -1.30 -2.08; O -1.32 -2.06 2.23; O 3.29 -0.52 -0.58; O 2.45 2.15 0.92; O -0.43 2.57 2.20; O -3.38 -0.77 0.27", "its_own_atoms'_wavenumbers_cm⁻¹": [258, 196, 141], "trapped_electrons'_Kohn–Sham_level_from_the_conduction_edge_eV": {"r²SCAN": -0.31, "HSE06": -0.93, "DD-PBE0": -1.97, "HISS": -1.44, "HSE06, relaxed": -1.03}, "formation_energy_eV": {"r²SCAN": 3.26, "HSE06": 3.17, "DD-PBE0": 2.67, "HISS": 2.98, "HSE06, relaxed": 3.13}, "of_which_the_images'_correction_in_r²SCAN_eV": 0.17, "to_add_for_a_free_energy_eV": {"against": "1 bar of Cl₂ and 0.2 bar of O₂"}}], "between_the_charges'_forms_in_r²SCAN_Å": {"+1 and −1": 0.4}, "levels_from_the_conduction_edge_eV": {"(+1/−1)": {"r²SCAN": 0.64, "HSE06": 0.39, "DD-PBE0": -0.11, "HISS": 0.03, "HSE06, relaxed": 0.36}}, "stablest_of_these_charges_at_the_conduction_edge,_before_any_hop": {"r²SCAN": "+1", "HSE06": "+1", "DD-PBE0": "−1", "HISS": "+1", "HSE06, relaxed": "+1"}, "those_methods_agree_on_it": false, "formation_energy_of_this_site's_bare_vacancy,_before_any_settling_elsewhere,_by_charge_eV": {"+2": {"r²SCAN": 4.73, "HSE06": 5.18, "DD-PBE0": 6.32, "HISS": 6.27, "HSE06, relaxed": 5.19}, "0": {"r²SCAN": 4.24, "HSE06": 4.11, "DD-PBE0": 4.21, "HISS": 4.53, "HSE06, relaxed": 4.11}}, "energy_of_filling_it_from_½Cl₂,_with_electrons_at_the_conduction_edge_eV": {"from charge 0 to +1": {"r²SCAN": -2.26, "HSE06": -1.72, "DD-PBE0": -1.32, "HISS": -1.61, "HSE06, relaxed": -1.7}, "from charge +2 to +1": {"r²SCAN": -2.75, "HSE06": -2.78, "DD-PBE0": -3.42, "HISS": -3.35, "HSE06, relaxed": -2.79}}, "if_it_parts_into_that_vacancy_and_a_distant_ion": {"added_ions_compared_in_this_cell": 1, "formation_energy_of_the_lowest_at_−1_eV": {"r²SCAN": -2.12, "HSE06": -2.1, "DD-PBE0": -2.71, "HISS": -2.74, "HSE06, relaxed": -2.11}, "its_sum_with_the_neutral_vacancy's_eV": {"r²SCAN": 2.11, "HSE06": 2.01, "DD-PBE0": 1.5, "HISS": 1.79, "HSE06, relaxed": 1.99}, "that_sum_over_the_searched_form_at_−1_eV": {"r²SCAN": -1.15, "HSE06": -1.16, "DD-PBE0": -1.17, "HISS": -1.19, "HSE06, relaxed": -1.14}, "level_(+1/−1)_with_that_sum,_from_the_conduction_edge_eV": {"r²SCAN": 0.07, "HSE06": -0.19, "DD-PBE0": -0.7, "HISS": -0.57, "HSE06, relaxed": -0.21}}, "notes": ["At charge −1, in r²SCAN, the highest filled level lies within 0.55 eV of the conduction edge, so in a larger cell the band may take its electrons.", "At charge +1, the film doesn't go back once the defect is undone, but in r²SCAN stays 0.09 eV over where it began.", "At charge −1, the film doesn't go back once the defect is undone, but in r²SCAN stays 0.71 eV over where it began.", "In r²SCAN, HSE06, HISS and relaxed HSE06 it's a shallow donor here, unless the ion can leave its site behind, and this form at −1 is at most metastable."], "note_on_the_runs": "A run of rough relaxations has up to four, with the time of all and the steps of the longest.", "run_times": ["rough r²SCAN relaxations of a search, in our DFT code, 38 runs (156 atoms): 55 to 3,250 s each on 4 vCPUs (AMD EPYC, Intel Xeon).", "relaxations with a learned potential, and not DFT (156 atoms): 8 s on one shared H100.", "r²SCAN relaxation and single point, in our DFT code, 5 runs (156 atoms): 117 to 417 s each on 8 vCPUs (AMD EPYC, Intel Xeon).", "single points in HSE06, DD-PBE0, HISS, with the search for lower states, in our DFT code, 3 runs (156 atoms): 41 to 50 s each on one H100.", "HSE06 relaxation and single point, in our DFT code, 3 runs (156 atoms): 22 to 24 s each on one H100.", "r²SCAN force constants by finite differences, in our DFT code, 3 runs (156 atoms): 254 to 394 s each on 8 vCPUs (Intel Xeon).", "the molecule Cl₂ in each method, with its modes, in our DFT code (2 atoms): 122 s on 8 vCPUs (AMD EPYC).", "the molecule O₂ in each method, in our DFT code (2 atoms): 43 s on one H200.", "single points in r²SCAN, HSE06, DD-PBE0, HISS, with the search for lower states, in our DFT code (156 atoms): 116 s on one H100.", "single points in HSE06, with the search for lower states, in our DFT code (156 atoms): 42 s on one H100."]}